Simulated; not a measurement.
{"material": "amorphous As₃₃Ag₁₇S₅₀", "family": "infrared chalcogenide glasses", "design": {"base": "S", "second": "Ag", "second_percent": 17, "third": "As", "third_percent": 33, "fourth": null, "fourth_percent": 0}, "nominal_atomic_percent": {"Ag": 17.0, "As": 33.0, "S": 50.0}, "method": "One cell of this glass, which learned potentials quenched from the melt and DFT then relaxed. One cell's values scatter about the glass's. The melts were cooled under a load, which was chosen to bring six trial glasses near their measured densities. So fast a quench leaves more disorder than a real glass has, and the composition may really crystallise or unmix. VASP then calculated the cells in r²SCAN+rVV10 at one k-point, without spin. A cell counts as relaxed if no force is over 0.15 eV/Å. A learned potential proposes how the ions follow a strain or a field, and directions in which it slides are pinned. That can leave one cell's modulus a fifth too high. The moduli are Voigt's averages, an upper bound. Neighbours are counted within 0.4 Å of the sum of their covalent radii but not across four-membered rings, and their means are over the atoms. The mean bond length averages each kind of bond's median. The formation energy is from the elements' crystals and molecules, whose runs had their own cutoff and k-meshes, with no correction. The electrons' responses are plain r²SCAN's. The spectrum is of independent electrons on a finer mesh, with the empty bands raised by HSE06's shift. Tauc's line is fitted where α is 100,000 to 400,000 per cm. The index is at 1550 nm, from that spectrum alone. The index leaves out the defects' absorption, below the Tauc gap or under 0.25 eV in r²SCAN. A nearly gapless cell's index can be a fifth from the others'.", "check_against_measurements": {"summary": "Against measurements on chalcogenide films and glasses, this method's mean error, and its root-mean-square error in a change, were: density 3% low and 4% (32 cases, and 1 with no value); Young's modulus 14% low and 20% (32 cases); index 7% high and 11% (18 cases); dielectric constant κ 4% high and 24% (8 cases, and 2 with no value); Tauc gap 22% low and 29% (27 cases). Over amorphous materials of all sorts, they were 1% high and 2% for 50 bond lengths, and 1% high and 13% for 53 coordination numbers. Between like materials the Tauc gap did no better than predicting no change. There were too few cases to judge dielectric constant κ. No formation energy or thermal conductivity was compared.", "properties": {"density": {"bar": "met", "least_change_taken_as_resolved": "10%"}, "Young's modulus": {"bar": "missed, with an error in a change of 20%, against a bar of 13% and 44% for predicting no change", "least_change_taken_as_resolved": "22%"}, "refractive index": {"bar": "missed, with an error in a change of 11%, against a bar of 3.5% and 22% for predicting no change", "least_change_taken_as_resolved": "13%"}, "mean bond length": {"bar": "missed, with an error in a change of 2.7% among films, against a bar of 2% and 22% for predicting no change", "least_change_taken_as_resolved": "4%"}, "mean coordination number": {"bar": "missed, with an error in a change of 13% (15% among films), against a bar of 10% and 69% for predicting no change", "least_change_taken_as_resolved": "17%"}}, "failed": {"Tauc gap, between like materials": "an error in a change of 29%, against a bar of 9% and 24% for predicting no change"}}, "atoms_in_the_cell": {"Ag": 17, "As": 33, "S": 50}, "density_g_per_cm3": 4.242, "youngs_modulus_gpa": 23.418, "mean_coordination": 3.08, "mean_bond_length_angstrom": 2.438, "formation_energy_ev_per_atom": -0.064, "bulk_modulus_gpa": 21.592, "shear_modulus_gpa": 8.876, "failures": [], "structure_from_the_learned_potential": {"cubic_cell_side_angstrom": 13.093, "positions_angstrom": {"Ag": [[11.242, 9.726, 6.715], [10.272, 8.678, 9.405], [4.776, 7.224, 3.735], [0.934, 8.013, 2.209], [1.292, 4.821, 5.609], [10.839, 7.253, 12.501], [12.196, 9.634, 11.444], [1.832, 1.879, 11.007], [4.698, 7.426, 0.414], [0.894, 3.273, 7.952], [4.211, 1.158, 7.459], [7.262, 11.152, 8.131], [7.197, 12.706, 12.982], [12.131, 0.167, 0.015], [4.103, 7.701, 10.526], [7.118, 9.768, 11.921], [6.357, 4.213, 9.16]], "As": [[7.977, 5.655, 2.308], [8.018, 3.503, 5.161], [5.646, 2.712, 5.097], [8.027, 1.067, 9.639], [12.613, 4.318, 1.968], [3.745, 5.988, 7.924], [7.171, 7.919, 8.068], [4.701, 4.408, 3.593], [10.364, 0.529, 6.242], [0.578, 6.896, 9.278], [7.687, 6.905, 11.681], [1.45, 5.36, 12.175], [4.624, 10.913, 5.325], [2.918, 2.821, 2.704], [4.528, 4.022, 12.116], [6.139, 4.132, 1.637], [12.031, 11.076, 1.505], [8.02, 9.595, 4.556], [9.423, 2.321, 12.744], [10.792, 12.964, 3.806], [7.157, 1.928, 1.988], [11.041, 12.723, 9.337], [1.482, 11.988, 8.815], [11.742, 7.353, 3.914], [4.649, 10.314, 1.857], [11.935, 3.774, 9.88], [0.695, 0.64, 4.972], [4.554, 0.289, 10.267], [12.166, 10.859, 4.012], [1.838, 8.723, 5.716], [9.836, 9.925, 1.594], [2.655, 12.404, 13.05], [10.627, 4.276, 6.771]], "S": [[12.93, 12.077, 10.52], [3.022, 4.044, 10.477], [3.385, 3.928, 7.152], [1.918, 1.089, 8.567], [11.974, 5.998, 10.5], [11.26, 5.111, 3.565], [1.448, 4.488, 3.214], [1.77, 7.454, 11.282], [1.141, 11.606, 4.306], [2.714, 1.561, 4.613], [10.552, 7.562, 5.7], [5.8, 1.122, 3.552], [2.672, 8.799, 3.646], [6.719, 2.049, 8.174], [3.437, 12.226, 2.059], [6.639, 12.398, 10.371], [8.979, 5.444, 12.578], [6.843, 11.034, 1.698], [0.43, 9.83, 0.504], [8.887, 2.525, 3.324], [5.965, 9.027, 5.447], [13.033, 6.245, 0.811], [9.943, 3.679, 8.891], [3.013, 6.759, 5.885], [4.557, 0.559, 12.537], [7.687, 5.647, 4.598], [6.684, 7.438, 1.995], [9.603, 11.101, 9.587], [9.638, 9.61, 12.487], [3.289, 5.35, 0.477], [12.578, 5.283, 7.217], [11.908, 12.221, 7.215], [8.611, 6.831, 9.521], [5.703, 5.725, 11.037], [3.215, 10.049, 6.904], [12.785, 8.895, 8.981], [5.906, 9.086, 9.456], [7.74, 2.652, 11.257], [5.979, 6.011, 7.381], [3.334, 11.468, 10.057], [8.884, 10.776, 6.21], [11.542, 2.834, 11.88], [4.671, 9.821, 12.76], [10.3, 7.789, 2.127], [9.683, 0.139, 12.542], [12.487, 1.21, 3.211], [7.41, 11.58, 3.597], [11.753, 2.346, 6.307], [5.628, 12.371, 6.612], [1.31, 1.106, 0.195]]}}, "structure_relaxed_by_dft": {"cubic_cell_side_angstrom": 13.225, "positions_angstrom": {"Ag": [[11.167, 10.256, 6.425], [10.53, 8.517, 9.504], [5.009, 7.826, 3.398], [0.937, 8.008, 2.267], [0.935, 5.244, 5.543], [10.758, 7.253, 12.864], [12.411, 9.483, 11.655], [1.824, 1.807, 11.046], [4.765, 7.576, 0.302], [1.285, 3.611, 7.91], [3.624, 0.614, 7.243], [7.068, 11.051, 8.161], [7.263, 12.504, 12.765], [12.238, 0.195, 13.01], [4.233, 7.564, 10.579], [7.291, 9.585, 12.013], [6.039, 3.969, 9.206]], "As": [[8.077, 5.79, 2.307], [7.945, 3.844, 5.325], [5.604, 2.936, 5.172], [8.102, 0.94, 9.598], [12.554, 4.68, 2.099], [3.878, 6.228, 7.987], [7.383, 7.916, 8.19], [4.749, 4.607, 3.574], [10.538, 0.676, 6.283], [0.721, 6.736, 9.59], [7.915, 6.741, 11.701], [1.669, 5.23, 12.434], [4.565, 10.968, 5.318], [2.856, 3.06, 2.852], [4.772, 4.025, 12.454], [6.265, 4.169, 1.684], [12.293, 11.295, 1.422], [8.022, 9.807, 4.596], [9.43, 2.055, 12.865], [10.977, 0.074, 3.821], [7.298, 1.976, 2.202], [11.068, 12.608, 9.45], [1.403, 12.07, 8.854], [11.841, 7.728, 4.082], [4.722, 10.478, 1.742], [12.217, 3.534, 10.133], [0.66, 0.849, 5.047], [4.547, 0.219, 10.164], [12.399, 11.205, 3.976], [1.886, 8.638, 5.698], [9.975, 10.253, 1.503], [2.694, 12.539, 13.077], [10.741, 4.266, 7.107]], "S": [[13.04, 12.01, 10.576], [2.955, 4.072, 10.892], [3.711, 4.043, 7.713], [1.688, 1.097, 8.651], [12.328, 5.713, 10.86], [11.388, 5.487, 3.871], [1.42, 4.84, 3.167], [1.94, 7.328, 11.553], [1.21, 11.923, 4.396], [2.552, 2.072, 4.929], [10.788, 7.917, 5.969], [5.848, 1.262, 3.719], [2.683, 8.91, 3.62], [6.872, 1.964, 8.142], [3.495, 12.401, 1.949], [6.626, 12.432, 10.324], [9.172, 5.304, 12.679], [6.923, 11.164, 1.605], [0.492, 9.942, 0.553], [8.921, 2.736, 3.603], [5.987, 9.143, 5.497], [12.916, 6.506, 0.879], [10.182, 3.52, 9.201], [3.097, 6.669, 5.871], [4.551, 0.546, 12.441], [7.623, 5.96, 4.557], [6.891, 7.591, 1.72], [9.731, 10.91, 9.471], [9.847, 9.64, 12.588], [3.561, 5.413, 0.597], [12.709, 5.299, 7.499], [12.01, 12.41, 7.252], [8.839, 6.678, 9.544], [5.851, 5.567, 11.107], [3.185, 10.026, 6.895], [13.016, 8.705, 9.305], [6.086, 9.024, 9.617], [7.802, 2.409, 11.347], [6.12, 6.092, 7.496], [3.296, 11.534, 10.072], [8.723, 11.128, 6.218], [11.599, 2.724, 12.192], [4.759, 9.956, 12.788], [10.279, 8.177, 2.352], [9.791, 13.097, 12.574], [12.658, 1.426, 3.239], [7.39, 11.742, 3.527], [11.953, 2.438, 6.446], [5.5, 12.489, 6.614], [1.291, 1.062, 0.131]]}}, "run_times": ["melt and quench on the learned potential PET-MAD-S 1.6 (with VASP's single points, to correct its pressure), 6 runs (100 atoms): 2,819 to 5,525 s each on 4 vCPUs (AMD EPYC, Intel Xeon).", "r²SCAN+rVV10 relaxation in VASP, 6 runs (100 atoms): 753 to 1,787 s each on 16 vCPUs (AMD EPYC, Intel Xeon).", "r²SCAN response to a field in VASP, 2 runs (100 atoms): 3,577 to 3,908 s each on 16 vCPUs (AMD EPYC, Intel Xeon).", "r²SCAN+rVV10 force constants in VASP, 2 runs (100 atoms): 520 to 789 s each on 16 vCPUs (AMD EPYC, Intel Xeon).", "r²SCAN+rVV10 elastic constants in VASP, 6 runs (100 atoms): 619 to 1,219 s each on 16 vCPUs (AMD EPYC, Intel Xeon).", "HSE06 levels in VASP, 4 runs (100 atoms): 150 to 275 s each on 16 vCPUs (AMD EPYC).", "r²SCAN optical spectrum in VASP, 4 runs (100 atoms): 534 to 660 s each on 16 vCPUs (AMD EPYC, Intel Xeon).", "r²SCAN response to a field in VASP, with no result, 2 runs: 126 to 132 s each on 16 vCPUs (AMD EPYC)."]}